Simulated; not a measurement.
{"formula": "Zr3RhAl3", "space_group": "Cmcm", "property": "plasma frequency and Fermi velocity", "method": {"name": "r²SCAN", "program": "The DFT code and BoltzTraP2 26.3.1", "known_error": "In our tests on 28 metals, its plasma frequencies missed the measured ones by 13% in the median and were mostly too high, most of all in the magnets Fe and FeSn, at 1.7 and 2.6 times the measured."}, "notes": ["BoltzTraP2 interpolated the bands from 412 irreducible k-points. The sums over the Fermi surface are at 300 K, without spin–orbit coupling. The plasma frequency is Drude's, unscreened. All electrons are taken to have one mean free path λ, which isn't calculated. Correlations that make electrons heavier are left out."], "values": {"plasma_frequency_eV": 3.64, "rms_fermi_velocity_1e5_m_per_s": 3.71, "resistivity_times_mean_free_path_1e-16_ohm_m2": 15.7, "lowest_plasma_frequency_eV": 2.33, "highest_plasma_frequency_eV": 5.27, "resistivity_times_mean_free_path_along_best_axis_1e-16_ohm_m2": 7.87, "resistivity_times_mean_free_path_along_worst_axis_1e-16_ohm_m2": 33.6}, "structure": {"cell": {"a": 3.405, "b": 10.762, "c": 14.184}, "sites": [["Zr", "4c", 0, 0.006, 0.25], ["Zr", "8f", 0, 0.3101, 0.5923], ["Rh", "4a", 0, 0, 0], ["Al", "4c", 0, 0.2714, 0.25], ["Al", "8f", 0, 0.4099, 0.1024]], "relaxed_in": "r²SCAN", "starting_structure": "a calculated one from the Alexandria database"}, "ground_state": {"method": "r²SCAN", "program": "dft", "energy_above_hull_meV_per_atom": 69, "magnetic_order": "none"}, "notes_on_the_results": {"notes": ["The plasma frequency is 5.27 eV along a, 2.55 along b and 2.33 along c, with a root mean square of 3.64. On their own k-mesh, these sums have 0.69 states per eV and atom at the Fermi level.", "The resistivity times λ is 7.87 × 10⁻¹⁶ Ω m² along a, 28.8 along b and 33.6 along c, with a harmonic mean of 15.7."]}, "run_times": {"this_property": ["r²SCAN single point with band energies, 5 runs (14 atoms, 192 k-points): from 17 s (bands at 72 k-points) to 42 s (bands at 320 k-points) on 16 vCPUs (Intel Xeon), summing to 2.4 min.", "BoltzTraP2, band interpolation and Boltzmann transport, 3 runs (14 atoms, 12 bands): from 3 s (72 irreducible k-points) to 4 s (172 irreducible k-points) on 4 vCPUs (AMD EPYC), summing to 10 s.", "Together these used 39 vCPU-minutes."]}}